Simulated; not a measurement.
{"formula": "NiPt3Si4", "space_group": "P2_1/m", "property": "surface energy and work function", "of": {"face": "(1 0 -1)", "termination": "PtSi, with Pt at 0.30 Å beneath it as cut"}, "method": {"name": "r²SCAN on a slab", "program": "dft", "known_error": "In our r²SCAN tests, work functions were 0.2 eV too low on average and up to 0.7 (37 faces of 16 crystals), and five elements' mean surface energies within 21% of measurement; compounds' are untested."}, "notes": ["The slab has no spin, so any moment that Ni would take up at the face is left out.", "The surface stress is rough: in our test on one face of a metal, it went from 0.8 to 1.9 N/m with the mesh and the thickness.", "The cut breaks 21.7 Pt–Si (2.56 to 2.68 Å), 8.7 Pt–Pt (2.82 to 2.89 Å), 4.3 Ni–Pt (2.82 Å) and 4.3 Ni–Si (2.32 Å) bonds per nm², for the two new faces together.", "The slab is bare and stoichiometric. A learned potential (PET-OMat) chose its cut and starting positions, from which r²SCAN relaxed it. A reconstruction may have been missed, and no other thickness was tried.", "The values leave out spin–orbit coupling."], "values": {"surface_energy_J_per_m2": 1.67, "work_function_eV": 5.07, "tensile_surface_stress_averaged_over_directions_N_per_m": 2.9, "outer_atoms_move_out_from_slab_middle_A": {"Si": 0.0, "Pt": -0.19}}, "structure": {"cell": {"a": 5.475, "b": 3.542, "c": 11.809, "beta": 90.08}, "sites": [["Ni", "2e", 0.002, 0.25, 0.3491], ["Pt", "2e", 0.5013, 0.25, 0.9006], ["Pt", "2e", 0.503, 0.25, 0.4035], ["Pt", "2e", 0.9995, 0.25, 0.841], ["Si", "2e", 0.306, 0.25, 0.7001], ["Si", "2e", 0.3152, 0.25, 0.217], ["Si", "2e", 0.82, 0.25, 0.0419], ["Si", "2e", 0.8422, 0.25, 0.5395]], "relaxed_in": "r²SCAN", "starting_structure": "an ordered model of a disordered alloy, made by putting other elements into a structure from the Materials Project or the Crystallography Open Database and relaxing it with the learned potential PET-OMat", "slab": {"atoms": 48, "thickness_A": 14.9, "surface_cell": {"a": 3.54, "b": 13.01, "gamma": 90.0}}}, "ground_state": {"method": "r²SCAN", "program": "dft", "energy_above_hull_meV_per_atom": 5, "magnetic_order": "none"}, "notes_on_the_results": {"notes": ["Another cut of this face gives 1.63 J/m²."]}, "run_times": {"this_property": ["The learned potential PET-OMat, first guess at the structure, which DFT may not use (16 atoms): 14 s on 4 vCPUs (AMD EPYC).", "The learned potential PET-OMat, screening and relaxations of candidate slabs, 4 runs (at most 112 atoms): from 43 s (1 face) to 3.5 min (15 faces) on 16 vCPUs, summing to 6.2 min.", "r²SCAN relaxation in a fixed cell, 5 runs (cell with vacuum): from 42 s (48 atoms, 33 k-points, 6 steps) to 2.9 min (64 atoms, 24 k-points, 6 steps) on 16 vCPUs (AMD EPYC), summing to 7.9 min.", "r²SCAN single point, 9 runs: from 22 s (16 atoms, 1,120 k-points) to 2.0 min (64 atoms, 40 k-points, cell with vacuum) on 16 vCPUs (AMD EPYC), summing to 9.1 min.", "Together these used 6.2 vCPU-hours.", "These runs were for 5 cuts of its faces together."]}}